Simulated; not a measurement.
{"step": "CH2C(CH2)NCH* → CH2C(CH2)N* + CH*", "face": "CoSi₂(111)", "about": "Part of a network of reactions for the thermal atomic layer deposition of CoSi2 on itself. The slab was cut from the crystal at rev-vdW-DF2's lattice (a = 5.349 Å), and is 10.7 Å thick, with its lowest 50% of atoms held and Si outermost. In rev-vdW-DF2 it had the lowest surface energy of 18 endings of 9 low-index faces that aren't polar, each in its smallest cell, at chemical potentials midway between those of the film's equilibria with its two neighbouring solids. In rev-vdW-DF2's tests of this slab with Cl, CO and an adatom, a finer k-mesh than the energies' moved an energy of adsorption by up to 0.02 eV (1.6%), a wider cell (where the site was the same) by 0.01 eV (1.2%), and more held layers by 0.09 eV (7.5%), where the percentages are of those energies' mean size.", "method": "Plane-wave PAW DFT in our DFT code. rev-vdW-DF2 made the structures and vibrations, from starts that learned potentials proposed, and r²SCAN+rVV10, optB88-vdW and RPBE are single points on those structures. optB88-vdW is close kin to rev-vdW-DF2, so their agreement shows little, and RPBE has no dispersion, so it binds large fragments too weakly. A star marks what is adsorbed. Each fragment is alone in its cell on a clean face, where a film that grows is crowded and rough. Energies are electronic, with no zero-point energy unless they say so. The slab is Co36Si72, with its lowest 54 atoms held, in a cell of 1.12 nm² by 27.5 Å, with a dipole correction. Its k-mesh is 2×2 shifted for structures and 3×3 shifted for energies, which are extrapolated from a Gaussian smearing of 0.2 eV. Each energy had a search for lower electronic states. rev-vdW-DF2's also tested for a magnet, and the other methods have spin only where it found one. Wavenumbers are with the slab held still, so by the reduced mass the stretch of a bond to one of its atoms is too low, by up to about half where that atom is much the lighter. Reactants and products are each at their lowest found, and apart, from runs that aren't among those timed here. Atoms count as bonded within 1.22 times the sum of their covalent radii plus 0.1 Å, and hollows of different stacking aren't told apart.", "search": "The learned potential PET-MAD began 18 scans and 40 guesses with the bonds half made, and refined the lowest, which it also tried at 24 other places. Another learned potential climbed from 32 copies of the lowest tops. DFT tried 2 of the lowest paths, and a lower one may exist. Moves between sites and conformers are taken to be faster than the step. One calculator jumped between all these structures, which is the likely cause of any warning on its trajectory's energy.", "known_errors": ["Against 15 barriers of small molecules on Ru, Rh, Ir and NiAl, derived from measurements (three are those of functionals that match molecular beams, one of them RPBE), the mean absolute error was 0.41 eV (46% of the mean size) in rev-vdW-DF2, 0.50 (55%) in r²SCAN+rVV10, 0.35 (39%) in optB88-vdW and 0.16 (18%) in RPBE. On average rev-vdW-DF2 put the 7 from the gas 0.56 eV (77%) too low, the 5 splittings on the surface 0.29 eV (31%) too low and the 3 recombinations 0.28 eV (22%) too high. In rev-vdW-DF2, 29 differences between them of over 0.2 eV (0.87 on average) were 58% off, and 86% had the right sign. So rev-vdW-DF2 missed our pass mark (0.2 eV and 25%, with differences under 50% off and 85% right in sign). RPBE met it. Trends between faces are barely tested. No measured case had a halogen, a precursor or a large ligand, or was on Mo or a silicide.", "A random 162 steps were searched again on PET-MAD alone, about three times as hard and from another seed. In rev-vdW-DF2 its top was over 0.1 eV lower (about 14% of a typical barrier) in 24, and that much higher in 11. Only 10 of the lower ones were converged saddles that lead to the products, and those were at most 0.5 eV lower.", "As a test of the program alone, VASP made r²SCAN+rVV10 single points on the same structures for 1099 steps of smaller fragments without spin. Its barriers differed from our DFT code's by a mean 0.004 eV (0.6% of their mean size), and by at most 0.03."], "outcome": "The top is a saddle that was converged on DFT's forces, with a negative curvature along its mode. DFT relaxations from its two sides gave the structures before and after it. Those could stop at 0.05 eV/Å, so either may be a shelf and no true minimum.", "top_above_the_reactants_eV": {"rev-vdW-DF2": 0.86, "r²SCAN+rVV10": 0.89, "optB88-vdW": 0.89, "RPBE": 0.87, "range": "0.03 eV, 3% of their mean size (0.03 eV without RPBE)"}, "reaction_energy_eV": {"rev-vdW-DF2": 0.17, "r²SCAN+rVV10": 0.08, "optB88-vdW": 0.2, "RPBE": 0.22, "range": "0.14 eV, 84% of their mean size (0.12 eV without RPBE)", "signs": "agree"}, "rates": {"about": "By transition-state theory, at kT/h over the highest in free energy of the top and the two sides, with no tunnelling, diffusion or count of equivalent paths. Where two fragments meet, a constant is per site, and is to be multiplied by both coverages. The adsorbate's atoms vibrate harmonically on a rigid slab, with imaginary modes and those under 50 cm⁻¹ raised to that, which understates the entropy of what is loosely bound.", "°C": [200, 300, 400], "forward": {"rev-vdW-DF2_zero_point_change_to_the_top_eV": -0.09, "rev-vdW-DF2_prefactor_over_the_top_at_300_°C_per_s": "4.1e+12", "log10_rate_constant_per_s": {"rev-vdW-DF2": [4.3, 5.8, 6.9], "r²SCAN+rVV10": [4.1, 5.6, 6.7], "optB88-vdW": [4.1, 5.6, 6.7], "RPBE": [4.3, 5.8, 6.9], "range": [0.2, 0.2, 0.2], "range_without_RPBE": [0.2, 0.2, 0.2]}}, "backward": {"rev-vdW-DF2_zero_point_change_to_the_top_eV": -0.05, "rev-vdW-DF2_prefactor_over_the_top_at_300_°C_per_s": "8.4e+12", "log10_rate_constant_per_s": {"rev-vdW-DF2": [6.0, 7.3, 8.1], "r²SCAN+rVV10": [4.8, 6.3, 7.3], "optB88-vdW": [6.1, 7.3, 8.2], "RPBE": [6.5, 7.7, 8.5], "range": [1.7, 1.4, 1.2], "range_without_RPBE": [1.3, 1.0, 0.9]}}}, "in_rev-vdW-DF2": {"apart": {"CH2C(CH2)NCH*": "C to 1 Co and 1 Si; N to 1 Co and 1 Si; C to 1 Si", "CH2C(CH2)N*": "C to 1 Si (×2); N to 1 Co and 1 Si", "CH*": "C to 2 Co and 2 Si"}, "along_the_path": {"before": {"eV_against_the_top_on_the_structures_mesh": -0.38, "parting_C1–N3_Å": 1.52, "bonded": "C to 1 Co and 2 Si; N to 1 Co and 1 Si; C to 1 Co; C to 1 Si (×2)"}, "top": {"eV_against_the_top_on_the_structures_mesh": 0.0, "parting_C1–N3_Å": 2.07, "bonded": "C to 1 Co and 1 Si; N to 1 Co and 1 Si; C to 1 Co; C to 1 Si (×2)"}, "after": {"eV_against_the_top_on_the_structures_mesh": -0.19, "parting_C1–N3_Å": 2.81, "bonded": "C to 1 Co and 1 Si; N to 1 Co and 1 Si; C to 1 Co; C to 1 Si (×2)"}}, "at_the_top": {"bonds_to_the_slab_Å": {"C1–Si(s)": [1.88], "C1–Co(s)": [1.9], "N3–Si(s)": [1.75], "N3–Co(s)": [2.05], "C4–Co(s)": [2.2], "C5–Si(s)": [1.96], "C8–Si(s)": [1.94]}, "own_bonds_Å": {"N3–C4": 1.35, "C4–C5": 1.51, "C4–C8": 1.5}, "bader_charge_e": -2.75, "bader_charges_e": {"C1": -0.87, "N3": -1.41, "C4": 0.41, "C5": -0.55, "C8": -0.57}, "work_function_eV": {"clean": 5.15, "with_it": 4.35}, "d_band_centre_of_the_bonded_atoms_when_clean_eV": -1.26, "largest_move_of_a_slab_atom_Å": 0.27, "wavenumbers_cm-1": "214i 139 215 271 326 382 440 453 487 579 589 611 684 691 759 831 905 978 1023 1052 1085 1176 1331 1375 1388 2958 2979 3027 3052 3056", "structure_Å": "C1 0.00 0.00 1.09; H2 0.15 -0.34 2.12; N3 -1.95 -0.68 1.12; C4 -3.18 -0.32 1.56; C5 -4.25 -1.34 1.85; H6 -4.98 -0.98 2.60; H7 -3.80 -2.29 2.19; C8 -3.35 1.14 1.90; H9 -2.52 1.52 2.52; H10 -4.32 1.36 2.36; Co(s) 0.58 -0.68 -0.59; Si(s) 0.43 1.60 0.21; Co(s) -3.02 -0.50 -0.62; Si(s) -1.23 -1.84 0.03; Si(s) -5.06 -1.68 0.10; Si(s) -3.24 1.77 0.07"}}, "run_times": ["a search for a fragment's poses with the learned potential PET-MAD (118 atoms): 691 s on 16 vCPUs (AMD EPYC).", "a search for a step's saddles with the learned potential PET-MAD (118 atoms): 682 s on 16 vCPUs (AMD EPYC).", "rev-vdW-DF2 search for a saddle and its ends in our DFT code, with the learned potential PET-MAD choosing the steps (118 atoms): 600 s on 16 vCPUs (AMD EPYC).", "rev-vdW-DF2 relaxation of a slab in our DFT code (108 atoms): 32 s on 16 vCPUs (AMD EPYC).", "rev-vdW-DF2 single point on a slab in our DFT code, with a search for lower electronic states, 3 runs (108 to 118 atoms): 19 to 412 s each on 16 vCPUs (AMD EPYC).", "r²SCAN+rVV10 single point on a slab in our DFT code, with a search for lower electronic states, 2 runs (108 to 118 atoms): 115 to 196 s each on 16 vCPUs (AMD EPYC).", "optB88-vdW single point on a slab in our DFT code, with a search for lower electronic states, 2 runs (108 to 118 atoms): 45 to 85 s each on 16 vCPUs (AMD EPYC).", "RPBE single point on a slab in our DFT code, with a search for lower electronic states, 2 runs (108 to 118 atoms): 34 to 56 s each on 16 vCPUs (AMD EPYC).", "searches for saddles and their ends with a learned potential, and not DFT (118 atoms): 22 s on one shared H100.", "rev-vdW-DF2 force constants of an adsorbate by finite differences in our DFT code, 2 runs (118 atoms): 625 to 657 s each on 16 vCPUs (AMD EPYC)."]}